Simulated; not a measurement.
{"formula": "Ag4TeS", "space_group": "C2/c", "property": "Bader charges", "method": {"name": "r²SCAN, with Bader's analysis of the density", "program": "our DFT code", "known_error": "In our tests on over 100 crystals, our DFT code's and VASP's mean charges of an element differed by 0.01 e in the median, and by about 0.3 e at most, in perchlorates, where our DFT code's match a calculation with all the electrons."}, "notes": ["Sites are numbered by element in the order of the structure's list, and are given only where an element's atoms differ by 0.05 e or more.", "A Bader charge is not an oxidation state: in a salt it's usually smaller, and in an alloy it also counts how the atoms share the space.", "Our own script averages the atoms' charges, and gives any maximum of the density on a bond between two like atoms of a non-metal or metalloid to those atoms.", "Electrons between the atoms, as in an electride, count as an atom's unless the density has a maximum there.", "The values leave out spin–orbit coupling.", "The remaining notes are on the crystal's structure and ground state.", "r²SCAN puts Cu's and Ag's filled d levels too high, so such a compound's gap is typically 0.6 to 1.1 eV too narrow, and can close."], "values": {"mean_charges_e": {"Ag": 0.29, "Te": -0.37, "S": -0.79}, "charges_of_unlike_sites_e": {"Ag1": 0.26, "Ag2": 0.32}, "mean_basin_volumes_Å3": {"Ag": 21.0, "Te": 30.6, "S": 21.4}}, "structure": {"cell": {"a": 14.257, "b": 6.935, "c": 6.099, "beta": 115.69}, "sites": [["Ag", "8f", 0.0938, 0.0633, 0.9941], ["Ag", "8f", 0.1637, 0.4902, 0.6485], ["Te", "4e", 0, 0.2877, 0.25], ["S", "4c", 0.25, 0.25, 0]], "relaxed_in": "r²SCAN", "starting_structure": "a calculated one from the Alexandria database"}, "ground_state": {"method": "r²SCAN", "program": "our DFT code", "energy_above_hull_meV_per_atom": 57, "magnetic_order": "none"}, "run_times": {"this_property": ["Our DFT code, r²SCAN single point with Bader charges (12 atoms, 320 k-points): 16 s on 16 vCPUs (AMD EPYC)."]}}